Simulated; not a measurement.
{"subject": "Segregation of Ag in place of Al to the Σ5 (310)[001] symmetric tilt boundary of CuAl2 (θ phase)", "series": ["Guests in place of Al at the Σ5 (310)[001] symmetric tilt boundary of CuAl2 (θ phase), in which the guest changes", "Ag in place of Al at the grain boundaries of CuAl2 (θ phase), in which the boundary changes"], "method": "Plane-wave PAW r²SCAN, at a cutoff of 450 eV, with no spin–orbit coupling, zero-point energy or entropy. The periodic cell has 168 sites and one guest for every 0.91 nm² of the boundary, 9.6 Å from its images. Its size is fixed, and its second boundary, whose atoms are held, is 13.4 Å away. The learned potential PET-MAD proposed forms at the boundary from 66 starts. r²SCAN relaxed 7 of those forms, mostly the likeliest to be lowest. The perfect crystal, in a cell of 96 sites, was searched likewise. Throughout, the perfect crystal included, the guest replaces one Al atom. It may prefer another sort of site, which isn't compared here. A guest beside a vacancy wasn't tried, and a large one may lie lower there. Relaxations ran to 0.015 eV/Å, looser than the program's default, on 4 k-points with a Gaussian smearing of 0.25 eV. Each energy is a single point on 23 k-points, at a smearing of 0.15 eV, with a search for lower electronic states, extrapolated to no smearing. In those the program solves a few k-points and interpolates to the rest, which isn't its default, and the search's trials take a coarser mesh. The other cells' meshes are about as dense. The other methods are such single points on r²SCAN's lowest structures, scaled to their own volume of CuAl2: PBEsol (360 eV, lengths × 1.0011) and RPBE (360 eV, lengths × 1.0199). Neighbours are an element's atoms up to 1.25 times as far as its nearest. A segregation energy is a form's energy less that of the guest's lowest form in the perfect crystal, so a negative one means that the boundary binds it. Whether the guest would dissolve or precipitate isn't tested.", "known_errors": "In our tests on 6 cases in conducting compounds, twice the area moved the lowest segregation energy by 0.03 eV on average (3% of the mean size, and at most 0.05 eV), and the change in the work of separation by 0.02 eV on average (2% of the mean size, and at most 0.03 eV). Harder searches on other potentials found a form over 0.05 eV lower, in the bulk or at the boundary, in 1 of 20 random cases, and on the faces in 1 of 20. The wider cells were of NiAl, RuAl and TiN, the searches were in those, ZrN and TaN, and neither had a silicide or an antisite.", "lab_check": "Too few measurements could be compared to pass or fail our segregation energies in conducting compounds. Against the only one, a loosely measured free energy in NiAl, r²SCAN bound the guest too strongly, by 438% of the measured size.", "clean_boundary": {"method": "r²SCAN", "crystal": "θ phase", "sigma": 5, "disorientation_deg": 36.87, "energy_J_m2": 0.273, "excess_volume_A": 0.07, "work_of_separation_J_m2": 2.49, "roomiest_hole_radius_A": 1.96, "roomiest_hole_radius_in_the_bulk_A": 1.85, "repeat_in_coincidence_cells": 1, "found_by": "A search of 829 trials on interatomic potentials, ranked by the learned PET-MAD, varied the grains' slide, the boundary's number of atoms and its repeat, at the crystal's composition. r²SCAN relaxed the lowest candidates, and this is the lowest of those that ended soundly, or the simplest that ties with it."}, "in_the_perfect_crystal": [{"form": "in place of Al", "r²SCAN": {"site_without_the_guest": {"neighbours": "4 Cu at a mean 2.56 Å and 11 Al at a mean 3.04 Å", "Voronoi_volume_A3": 15.6}, "guest_to_neighbours_A": {"Cu": [2.67, 2.67, 2.67, 2.67], "Al": [2.67, 2.87, 2.87, 3.01, 3.01, 3.01, 3.02, 3.16, 3.16, 3.29, 3.29]}, "guest_Voronoi_volume_A3": 16.1, "largest_move_of_the_host_A": 0.09, "guest_Bader_charge_e": -0.59}}], "at_the_boundary": [{"form": "in place of Al, on the plane (the roomiest site)", "such_places_per_nm2": 2.2, "r²SCAN": {"site_without_the_guest": {"neighbours": "7 Al at a mean 2.88 Å and 4 Cu at a mean 2.83 Å", "Voronoi_volume_A3": 17.2}, "guest_to_neighbours_A": {"Al": [2.65, 2.66, 2.79, 2.79, 2.98, 2.99, 3.08], "Cu": [2.95, 2.95, 2.96, 2.96]}, "guest_Voronoi_volume_A3": 17.4, "largest_move_of_the_host_A": 0.09, "guest_Bader_charge_e": -0.71, "segregation_energy_eV": -0.49}}, {"form": "in place of Al, on the plane", "such_places_per_nm2": 2.2, "r²SCAN": {"site_without_the_guest": {"neighbours": "2 Cu at a mean 2.54 Å and 11 Al at a mean 2.90 Å", "Voronoi_volume_A3": 15.5}, "guest_to_neighbours_A": {"Al": [2.65, 2.66, 2.86, 2.86, 2.88, 2.95, 2.99, 3.0, 3.0, 3.0, 3.13], "Cu": [2.68, 2.72]}, "guest_Voronoi_volume_A3": 16.1, "largest_move_of_the_host_A": 0.1, "guest_Bader_charge_e": -1.07, "segregation_energy_eV": -0.17}}, {"form": "in place of Al, 1.5 Å from the plane", "such_places_per_nm2": 4.39, "r²SCAN": {"site_without_the_guest": {"neighbours": "4 Cu at a mean 2.59 Å and 11 Al at a mean 3.04 Å", "Voronoi_volume_A3": 15.9}, "guest_to_neighbours_A": {"Cu": [2.71, 2.71, 2.75, 2.75], "Al": [2.79, 2.81, 2.82, 2.91, 2.91, 2.97, 3.05, 3.05, 3.2, 3.41, 3.42]}, "guest_Voronoi_volume_A3": 16.4, "largest_move_of_the_host_A": 0.18, "guest_Bader_charge_e": -0.57, "segregation_energy_eV": -0.15}}, {"form": "in place of Al, 2.2 Å from the plane", "such_places_per_nm2": 4.39, "r²SCAN": {"site_without_the_guest": {"neighbours": "4 Cu at a mean 2.56 Å and 10 Al at a mean 3.02 Å", "Voronoi_volume_A3": 15.7}, "guest_to_neighbours_A": {"Al": [2.66, 2.89, 2.89, 2.97, 3.02, 3.03, 3.03, 3.03, 3.2], "Cu": [2.67, 2.67, 2.67, 2.68]}, "guest_Voronoi_volume_A3": 16.2, "largest_move_of_the_host_A": 0.15, "guest_Bader_charge_e": -0.6, "segregation_energy_eV": -0.12}}, {"form": "in place of Al, 2.3 Å from the plane", "such_places_per_nm2": 4.39, "r²SCAN": {"site_without_the_guest": {"neighbours": "4 Cu at a mean 2.53 Å and 9 Al at a mean 2.99 Å", "Voronoi_volume_A3": 15.4}, "guest_to_neighbours_A": {"Al": [2.56, 2.8, 2.86, 2.86, 3.07, 3.07], "Cu": [2.65, 2.65, 2.65, 2.65]}, "guest_Voronoi_volume_A3": 15.9, "largest_move_of_the_host_A": 0.11, "guest_Bader_charge_e": -0.71, "segregation_energy_eV": -0.08}}, {"form": "in place of Al, on the plane", "such_places_per_nm2": 2.2, "r²SCAN": {"site_without_the_guest": {"neighbours": "6 Cu at a mean 2.66 Å and 11 Al at a mean 3.20 Å", "Voronoi_volume_A3": 16.2}, "guest_to_neighbours_A": {"Cu": [2.72, 2.72, 2.76, 2.76, 2.77, 2.77], "Al": [2.91, 2.95, 2.95, 2.95, 2.96, 2.96, 2.98, 3.48, 3.49, 3.53, 3.53]}, "guest_Voronoi_volume_A3": 16.4, "largest_move_of_the_host_A": 0.17, "guest_Bader_charge_e": -0.33, "segregation_energy_eV": -0.07}}, {"form": "in place of Al, on the plane (the tightest site)", "such_places_per_nm2": 2.2, "r²SCAN": {"site_without_the_guest": {"neighbours": "4 Cu at a mean 2.38 Å and 9 Al at a mean 2.93 Å", "Voronoi_volume_A3": 13.7}, "guest_off_that_site_A": 0.61, "guest_to_neighbours_A": {"Cu": [2.58, 2.58, 2.58, 2.58], "Al": [2.58, 2.61, 2.61, 2.61, 2.61]}, "guest_Voronoi_volume_A3": 14.4, "largest_move_of_the_host_A": 0.26, "guest_Bader_charge_e": -1.44, "segregation_energy_eV": 0.04}}], "lowest_form": {"segregation_energy_eV": {"r²SCAN": -0.49, "PBEsol": -0.43, "RPBE": -0.46}, "agreement": "The methods agree on the sign. In r²SCAN, PBEsol and RPBE the boundary binds the guest. They span 0.06 eV, or 12% of the largest."}, "cohesion": {"method": "The cell is parted at a cut whose work is within 3% of the least that was found for the clean boundary, by 13 Å of vacuum, with a dipole correction, and relaxed. The change in the work of separation is the guest's energy on the faces less that in its lowest form at the boundary (Rice and Wang's measure), so a positive one strengthens it and a negative one embrittles it. This is ideal brittle parting, with no plasticity, and it matters only as far as the guest gathers there. r²SCAN relaxed 3 of the potential's forms on the faces.", "lab_check": "Too few measurements could be compared to pass or fail our changes to cohesion in conducting compounds. r²SCAN had the right sign for 0 of 2 guests that mechanical tests find to strengthen NiAl's boundaries, or for 2 of 2 with the guest left where the cut finds it. No other compound was checked.", "with_the_guest_in_its_lowest_form_on_or_just_under_either_face": {"form": "in place of Al, 0.4 Å beneath the outermost plane of a face that ends in Al and Cu, though open to the vacuum", "r²SCAN": {"site_without_the_guest": {"neighbours": "2 Cu at a mean 2.57 Å and 8 Al at a mean 2.93 Å"}, "guest_to_neighbours_A": {"Al": [2.6, 2.6, 2.7, 2.96, 2.97, 3.23, 3.23], "Cu": [2.82, 2.82]}, "largest_move_of_the_host_A": 0.09, "guest_Bader_charge_e": -0.78, "change_in_work_function_eV": 0.04, "segregation_energy_eV": -0.54}, "change_in_work_of_separation_eV_per_guest": {"r²SCAN": -0.04, "PBEsol": -0.07, "RPBE": -0.1}, "at_this_coverage": {"r²SCAN": {"J_m2": -0.01, "percent_of_the_clean_work": -0.3}}, "agreement": "In PBEsol and RPBE it lowers the work of separation of the boundary. In r²SCAN the value is within 0.05 eV of zero. They span 0.06 eV, or 60% of the largest."}, "with_the_guest_left_where_that_cut_finds_it": "the same form"}, "structure": {"about": "The lowest form at the boundary, relaxed in r²SCAN, in Å, from the guest outwards. The boundary is normal to z.", "cell": [[9.599, 0.0, 0.0], [-2.4, 9.489, 0.0], [0.0, 0.0, 26.702]], "atoms": "Ag 0.00 0.00 0.00; Al 2.33 1.27 0.00; Al -2.36 1.23 0.00; Al -0.01 -2.33 -1.53; Al -0.01 -2.33 1.53; Cu 1.16 1.80 -2.03; Cu 1.16 1.80 2.03; Cu -1.19 1.79 2.02; Cu -1.19 1.79 -2.02; Al 2.38 -1.78 0.00; Al -2.40 -1.78 0.00; Al -0.02 3.08 0.00; Al 2.39 -0.42 2.29; Al 2.39 -0.42 -2.29; Al -2.42 -0.43 -2.30; Al -2.42 -0.43 2.29; Al -0.01 0.22 -3.63; Al -0.01 0.22 3.63; Cu 1.20 -4.06 0.00; Cu -1.22 -4.05 0.00; Cu 1.18 -2.04 3.79; Cu 1.19 -2.04 -3.80; Cu -1.21 -2.04 3.79; Cu -1.21 -2.04 -3.79; Cu 3.61 1.77 1.97; Cu 3.61 1.77 -1.97; Cu -3.64 1.76 -1.97; Cu -3.64 1.77 1.97; Al -4.82 0.17 0.00; Al 2.39 3.97 -1.64; Al 2.39 3.97 1.64; Al -0.01 3.43 3.52; Al -0.01 3.43 -3.52; Al -2.41 3.96 -1.64; Al -2.41 3.96 1.64; Al 2.39 -3.67 2.24; Al 2.39 -3.68 -2.24; Al -2.42 -3.68 2.24; Al -2.42 -3.69 -2.24; Al 2.39 2.03 4.22; Al 2.39 2.03 -4.22; Al -2.42 2.03 -4.22; Al -2.42 2.03 4.22; Cu 3.59 -4.02 0.00; Cu -3.61 -4.01 0.00; Al 4.79 -2.26 -1.51; Al 4.79 -2.26 1.51; Cu 3.59 -2.04 3.80; Cu 3.60 -2.04 -3.80; Cu -3.62 -2.04 -3.80; Cu -3.62 -2.04 3.80; Al -4.82 3.12 0.00; Al 2.40 -0.41 5.38; Al -2.40 -0.41 5.38; Al -0.01 -4.27 4.08; Al -0.01 -4.28 -4.08; Al 2.40 -0.41 -5.38; Al -2.40 -0.41 -5.38; Al -4.81 0.23 -3.62; Al -4.81 0.22 3.62; Al 0.00 1.45 6.01; Al 0.00 1.45 -6.01; Al 0.00 -1.76 6.05; Al 0.00 -1.76 -6.05; Al -4.81 3.41 -3.51; Al -4.81 3.40 3.51; Cu -1.21 3.69 5.74; Cu -1.21 3.70 -5.74; Cu 1.19 3.70 -5.74; Cu 1.19 3.70 5.74; Al 2.39 -3.56 5.46; Al 2.39 -3.56 -5.47; Al -2.40 -3.56 -5.47; Al -2.41 -3.56 5.47; Al 4.79 -4.27 4.07; Al 4.79 -4.27 -4.07; Cu 3.59 3.70 5.73; Cu 3.59 3.70 -5.73; Cu -1.19 -0.12 7.62; Cu 1.21 -0.13 7.62; Cu -1.19 -0.12 -7.62; Cu 1.21 -0.13 -7.62; Cu -3.60 3.70 -5.73; Cu -3.61 3.70 5.73; Al -4.80 1.46 6.00; Al -4.80 1.45 -6.00; Al 4.80 -1.76 6.06; Al 4.80 -1.76 -6.06; Al -2.40 2.12 7.35; Al -2.40 2.12 -7.35; Al 2.40 2.12 7.35; Al 2.40 2.12 -7.35; Al 0.00 -4.16 7.30; Al 0.00 -4.16 -7.30; Cu -3.59 -0.13 7.62; Cu -3.59 -0.12 -7.62; Cu 3.61 -0.12 7.62; Cu 3.61 -0.12 -7.62; Al -2.39 -2.36 7.89; Al -2.39 -2.36 -7.89; Al 2.41 -2.36 7.89; Al 2.41 -2.36 -7.89; Al 0.00 3.98 7.97; Al 0.00 3.98 -7.97; Al 0.02 1.54 9.13; Al 0.01 1.54 -9.14; Al 0.01 -1.65 9.27; Al 0.01 -1.65 -9.28; Al 4.80 -4.16 7.30; Al 4.80 -4.16 -7.30; Al -4.80 3.98 7.97; Al -4.80 3.98 -7.97; Al -2.39 0.16 9.83; Al -2.39 0.16 -9.84; Al 2.41 0.16 9.83; Al 2.41 0.16 -9.84; Cu -1.18 -3.88 9.56; Cu -1.18 -3.88 -9.56; Cu 1.21 -3.88 9.56; Cu 1.21 -3.88 -9.56; Al -4.79 1.54 9.13; Al -4.79 1.54 -9.14; Al -2.38 3.35 9.73; Al -2.39 3.35 -9.74; Al 2.42 3.35 9.73; Al 4.81 -1.65 9.27; Al 2.41 3.35 -9.74; Al 4.81 -1.65 -9.27; Cu -3.59 -3.88 9.56; Cu -3.59 -3.88 -9.56; Cu 3.62 -3.88 9.56; Cu 3.62 -3.88 -9.56; Cu -1.21 1.79 11.36; Cu -1.21 1.79 -11.37; Cu 1.24 1.79 11.36; Al -2.38 -2.23 11.10; Cu 1.24 1.79 -11.37; Al -2.38 -2.23 -11.11; Al 2.42 -2.23 11.10; Al 2.42 -2.23 -11.11; Al 0.02 -0.40 11.71; Al 0.02 -0.40 -11.71; Al 0.02 3.99 11.08; Al 0.02 3.99 -11.08; Cu -3.56 1.79 11.36; Cu -3.56 1.79 -11.37; Cu 3.59 1.79 11.36; Cu 3.59 1.79 -11.37; Al 0.02 -3.64 11.84; Al 0.02 -3.64 -11.84; Al 4.82 -0.40 11.71; Al 4.82 -0.40 -11.71; Al -4.78 3.99 11.08; Al -4.78 3.99 -11.08; Al 4.82 -3.64 11.84; Al 4.82 -3.64 -11.84; Cu -1.19 -1.90 13.35; Cu 1.22 -1.90 13.35; Al 0.02 2.28 13.35; Al -2.38 0.44 13.35; Al 2.42 0.44 13.35; Cu -3.58 -1.90 13.35; Cu 3.61 -1.90 13.35; Al -2.38 3.43 13.35; Al 2.42 3.43 13.35; Al -2.38 -4.14 13.35; Al 2.42 -4.14 13.35; Al -4.78 2.28 13.35"}, "run_times": ["relaxations with the learned potential PET-MAD, which propose the guest's sites, 3 runs (96 to 168 atoms): 70 to 311 s each on 16 vCPUs (AMD EPYC, Intel Xeon).", "r²SCAN relaxation, 17 runs (96 to 168 atoms): 84 to 868 s each on 8 vCPUs (AMD EPYC, AMD EPYC 9755, Intel Xeon).", "r²SCAN single point, with a search for lower electronic states, in the DFT code, 2 runs (96 atoms): 338 to 375 s each on 8 vCPUs (AMD EPYC).", "PBEsol stresses of the perfect crystal, for its lattice, in the DFT code (6 atoms): 51 s on 16 vCPUs (AMD EPYC).", "PBEsol single point, with a search for lower electronic states, in the DFT code, 2 runs (96 atoms): 158 to 305 s each on 8 vCPUs (AMD EPYC, Intel Xeon).", "RPBE stresses of the perfect crystal, for its lattice, in the DFT code (6 atoms): 49 s on 16 vCPUs (AMD EPYC).", "RPBE single point, with a search for lower electronic states, in the DFT code, 2 runs (96 atoms): 138 to 330 s each on 8 vCPUs (AMD EPYC, Intel Xeon).", "r²SCAN single point, with a search for lower electronic states, in the DFT code, 11 runs (168 atoms): 481 to 1,380 s each on 16 vCPUs (AMD EPYC, Intel Xeon).", "PBEsol single point, with a search for lower electronic states, in the DFT code, 3 runs (168 atoms): 178 to 584 s each on 16 vCPUs (AMD EPYC, AMD EPYC 9R45, Intel Xeon).", "RPBE single point, with a search for lower electronic states, in the DFT code, 3 runs (168 atoms): 336 to 449 s each on 16 vCPUs (AMD EPYC, Intel Xeon, Intel Xeon 6975P-C).", "PBEsol single point, with a search for lower electronic states, in the DFT code (168 atoms): 22 s on one H100.", "RPBE single point, with a search for lower electronic states, in the DFT code (168 atoms): 24 s on one H100."]}